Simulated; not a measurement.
{"formula": "K2Pr4O2Cl9", "space_group": "P2_1/m", "property": "band gap and magnetic moments under pressure", "method": {"name": "r²SCAN+rVV10, from cells of slightly less and more volume with the shape and atoms relaxed, at 0 K", "program": "our DFT code", "known_error": "In our tests of r²SCAN on nine mostly stiff crystals without moments, the gap's dE/d ln V was on average 1.0 eV from the measured one and its dE/dP 7 meV per GPa, though a soft crystal's error per GPa can be many times that, and those tests say nothing of a magnet's slopes; none of those tests used our PAW files with 4f in the core."}, "notes": ["The remaining notes are on the crystal's structure and ground state.", "Pr is calculated as trivalent, with its 4f electrons held in the core, so their moment and levels are left out. Its PAW file is pslibrary's, regenerated with an added f projector that was set by agreement with VASP.", "Pr's filled 4f level can really lie above the anions' bands, and narrow the gap greatly.", "r²SCAN+rVV10 can choose the wrong magnetic order, or give one to a crystal that really has none."], "caution": "Some of these results are doubtful; see the notes after them.", "values": {"gap_slope_with_pressure_meV_per_GPa": null, "gap_slope_with_log_volume_eV": null, "least_direct_gap_slope_with_log_volume_eV": null, "log_moment_slope_with_log_volume": null, "hydrostatic_bulk_modulus_GPa": null}, "structure": {"cell": {"a": 8.339, "b": 11.362, "c": 9.433, "beta": 104.71}, "sites": [["K", "4f", 0.2424, 0.0547, 0.4454], ["Pr", "2e", 0.6145, 0.25, 0.2167], ["Pr", "2e", 0.6205, 0.25, 0.8385], ["Pr", "4f", 0.2799, 0.0435, 0.9529], ["O", "4f", 0.4526, 0.6218, 0.9889], ["Cl", "2e", 0.2464, 0.25, 0.1374], ["Cl", "2e", 0.2484, 0.25, 0.7502], ["Cl", "2e", 0.6014, 0.25, 0.5233], ["Cl", "4f", 0.1015, 0.5912, 0.13], ["Cl", "4f", 0.1196, 0.5845, 0.6895], ["Cl", "4f", 0.4907, 0.501, 0.2775]], "relaxed_in": "r²SCAN+rVV10", "starting_structure": "a measured one from the Crystallography Open Database"}, "ground_state": {"method": "r²SCAN+rVV10", "program": "our DFT code", "energy_above_hull_meV_per_atom": 46, "band_gap_eV": 0.68, "magnetic_order_without_4f_moments": "ferromagnetic", "kind_of_order_is_decided_in_this_method": false}, "notes_on_the_results": {"notes": ["Under pressure the structure rearranges, with atoms moving by up to 0.31 Å, so the numbers that follow may be far off, and don't count as results. With 2% less and more volume (steps of 0.02 in ln V), and the shape and atoms relaxed, in the same magnetic order, the pressure changes by +0.60 and −0.32 GPa, which is a bulk modulus of 23.1 GPa. Each 1% of volume changes a by 0.39%, b by 0.24% and c by 0.34%, and the angles too. The r²SCAN+rVV10 gap changes by −82 meV when squeezed and by +89 meV when stretched, so dE/d ln V is 4.26 eV and dE/dP is −184.6 meV per GPa. The least direct gap changes by −23 meV when squeezed and by +17 meV when stretched, so its dE/d ln V is 1.02 eV and its dE/dP is −44.0 meV per GPa. The integral of the spin density's size, which is 0.06 μB per atom, changes by −0.17% when squeezed and by +0.27% when stretched, so d ln m/d ln V is 0.11. The net moment doesn't change.", "Its elastic constants didn't settle whether the structure is mechanically stable, and these results are for it with its symmetry kept.", "The remaining notes are on the crystal's structure and ground state.", "The magnetic order is undecided, since a rougher run with opposed spins, which are slight within the atomic spheres, ended near or below parallel spins and wasn't followed up.", "Where a spin is spread over several atoms, as here, the gap in r²SCAN+rVV10 was typically about half of HSE06's in our tests."]}, "run_times": {"this_property": ["Our DFT code, r²SCAN+rVV10 relaxation in a fixed cell, 9 runs (34 atoms, 48 k-points, spin-polarised): from 2.1 min (7 steps) to 4.3 min (9 steps) on 16 vCPUs (AMD EPYC), summing to 25 min.", "Our DFT code, r²SCAN+rVV10 single point with band energies, 3 runs (34 atoms, 48 k-points, spin-polarised): from 53 s (bands at 24 k-points) to 61 s (bands at 25 k-points) on 16 vCPUs (AMD EPYC), summing to 2.8 min.", "Together these used 7.4 vCPU-hours."]}}